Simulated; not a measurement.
{"material": "amorphous Al₀.₆P₀.₄O₁.₉ on InGaP₂", "family": "amorphous insulators on silicon, germanium and other cubic channels", "design": {"channel": "InGaP2", "host": "Al", "guest": "P", "share": 0.4, "nitrogen": 0}, "what": "one periodic stack of amorphous Al₀.₆P₀.₄O₁.₉ and InGaP₂(001), with two interfaces", "formula": "Al30Ga24In24O107P60", "method": "A stack is periodic, with two abrupt interfaces on InGaP₂(001), and has no native oxide, interlayer, hydrogen or fixed charge. Both of the channel's faces end in Ga and In. The insulator has just enough extra anions to take the electrons of the faces' cut bonds. The channel is an unstrained, ordered cell of eight atoms, and not a random alloy. The insulator was melted and quenched between the faces by the learned potential PET-MAD, with every mass set to 25 u, under restraints that keep the channel whole, its back bonds free of anions, the anions apart and the film unpolarised. Then r²SCAN relaxed it for up to about eight steps at one k-point, with the channel's inner planes held, and lined up the two sides by the potentials at their atoms. The insulator's edges are medians over 5 cells of the glass alone, which PET-MAD quenched and r²SCAN relaxed. They are from PBE0 with 1/ε∞ of exact exchange, in one snapshot of PET-MAD's zero-point and 300 K vibrations. The channel's edges are HSE06's at r²SCAN's lattice, with the valence edge raised as spin–orbit coupling raises r²SCAN's. The code is our DFT code, but for the channel's lattice and spin–orbit shift and the glass's ε∞, which are VASP's.", "check_against_measurements": {"summary": "This method failed its check, against internal photoemission from one group on 12 channels and photoemission from seven groups on silicon. Between channels, a change in the insulator's conduction edge over the channel's valence edge was 0.68 eV off (root mean square), where 0.5 was allowed and predicting no change gives 0.70. A change of insulator was 0.69 eV off for electrons, against 0.64, and 0.87 for holes, against 0.92. Without silica, both were about twice as far off as predicting no change. Against internal photoemission, the conduction edges of insulators other than silica lay 0.5 eV too low on silicon, on average, and 0.5 eV too high on germanium. Barriers for holes were 0.7 eV too high on average, and Al₂O₃'s and HfO₂'s on silicon 0.9 to 2.3 eV too high. Nine of the alloy channels weren't compared, SiGe among them. The channel's gap, which the barrier for electrons subtracts, is unchecked, as are the density, the permittivity and the bonds.", "properties": {}}, "caveats": ["The potential feels no long-range field, and it sets where the ions near the interface end up, and so the interface's dipole. Melting eight pairs again in r²SCAN moved their mean barriers by up to 0.7 eV, and the standard errors leave that out.", "A stack has a gap if r²SCAN gives it over 0.3 eV at its one k-point. The others are averaged in, and the mean is unsound if they are the majority.", "By our own rule, a cell is partly crystallised if its cations' strongest Bragg peak is over half a perfect crystal's. Glassy ones have 0.15 to 0.4 of it, and some lie between.", "The hybrid's gaps of these glasses can miss those of real films by about 2 eV either way. Silica's is 9.9 eV against a measured 8.9 (Afanas'ev and Stesmans, 2000)."], "this_stack": {"electron_barrier_ev": 3.277, "hole_barrier_ev": 3.605, "r2scan_gap_at_one_k_point_ev": 2.002}, "mean_of_all_stacks": {"electron_barrier_ev": 3.398, "hole_barrier_ev": 3.482, "percent_with_a_gap": 90.0}, "partly_crystallised": false, "strongest_bragg_peak_of_the_cations": 0.162, "mean_atom_of_the_channel_faces": {"bonds_to_insulator_anions": 2.312, "bonds_to_insulator_cations": 0.188, "bonds_along_the_face": 0.0, "share_with_under_four_bonds": 0.0}, "largest_force_left_ev_angstrom": 0.109, "quench_ps": 13.8, "structure_from_learned_potential": {"lattice_angstrom": [[11.355, 0.0, 0.0], [0.0, 11.355, 0.0], [0.0, 0.0, 32.415]], "sites_fractional": [["Ga", 0.0092, 0.9945, 0.4267], ["In", 0.2467, 0.2258, 0.4414], ["Ga", 0.0198, 0.4801, 0.4426], ["In", 0.3175, 0.7715, 0.4438], ["Ga", 0.4989, 0.0173, 0.4283], ["In", 0.7215, 0.2277, 0.4346], ["Ga", 0.4744, 0.477, 0.4336], ["In", 0.7775, 0.7822, 0.442], ["P", 0.1183, 0.3581, 0.3951], ["P", 0.3802, 0.1321, 0.3866], ["P", 0.1336, 0.8607, 0.3958], ["P", 0.3843, 0.6214, 0.3921], ["P", 0.6175, 0.3796, 0.3924], ["P", 0.8838, 0.1287, 0.3919], ["P", 0.6226, 0.8777, 0.395], ["P", 0.901, 0.627, 0.4018], ["Ga", 0.9993, 0.2509, 0.3491], ["In", 0.2467, 0.9957, 0.3488], ["Ga", 0.0065, 0.7482, 0.3525], ["In", 0.245, 0.495, 0.3509], ["Ga", 0.5016, 0.2554, 0.3481], ["In", 0.7504, 0.9999, 0.3486], ["Ga", 0.5041, 0.7492, 0.3505], ["In", 0.7611, 0.5108, 0.353], ["P", 0.1144, 0.125, 0.3065], ["P", 0.3856, 0.375, 0.3065], ["P", 0.1144, 0.625, 0.3065], ["P", 0.3856, 0.875, 0.3065], ["P", 0.6144, 0.125, 0.3065], ["P", 0.8856, 0.375, 0.3065], ["P", 0.6144, 0.625, 0.3065], ["P", 0.8856, 0.875, 0.3065], ["Ga", 0.0, 0.0, 0.2627], ["In", 0.25, 0.25, 0.2627], ["Ga", 0.0, 0.5, 0.2627], ["In", 0.25, 0.75, 0.2627], ["Ga", 0.5, 0.0, 0.2627], ["In", 0.75, 0.25, 0.2627], ["Ga", 0.5, 0.5, 0.2627], ["In", 0.75, 0.75, 0.2627], ["P", 0.1144, 0.375, 0.2189], ["P", 0.3856, 0.125, 0.2189], ["P", 0.1144, 0.875, 0.2189], ["P", 0.3856, 0.625, 0.2189], ["P", 0.6144, 0.375, 0.2189], ["P", 0.8856, 0.125, 0.2189], ["P", 0.6144, 0.875, 0.2189], ["P", 0.8856, 0.625, 0.2189], ["Ga", 0.0, 0.25, 0.1751], ["In", 0.25, 0.0, 0.1751], ["Ga", 0.0, 0.75, 0.1751], ["In", 0.25, 0.5, 0.1751], ["Ga", 0.5, 0.25, 0.1751], ["In", 0.75, 0.0, 0.1751], ["Ga", 0.5, 0.75, 0.1751], ["In", 0.75, 0.5, 0.1751], ["P", 0.1144, 0.125, 0.1314], ["P", 0.3856, 0.375, 0.1314], ["P", 0.1144, 0.625, 0.1314], ["P", 0.3856, 0.875, 0.1314], ["P", 0.6144, 0.125, 0.1314], ["P", 0.8856, 0.375, 0.1314], ["P", 0.6144, 0.625, 0.1314], ["P", 0.8856, 0.875, 0.1314], ["Ga", 0.9967, 0.9951, 0.0883], ["In", 0.2585, 0.2491, 0.0877], ["Ga", 0.992, 0.5094, 0.086], ["In", 0.2487, 0.754, 0.0885], ["Ga", 0.4974, 0.0043, 0.0887], ["In", 0.7544, 0.2479, 0.0846], ["Ga", 0.5024, 0.497, 0.0892], ["In", 0.7546, 0.7526, 0.0832], ["P", 0.1249, 0.3853, 0.0478], ["P", 0.3946, 0.1299, 0.041], ["P", 0.1172, 0.8827, 0.0443], ["P", 0.388, 0.6227, 0.0487], ["P", 0.6208, 0.3886, 0.0421], ["P", 0.8774, 0.1026, 0.0417], ["P", 0.6201, 0.9022, 0.0445], ["P", 0.8804, 0.6232, 0.0357], ["Ga", 0.0193, 0.2317, 0.0169], ["In", 0.2332, 0.0278, 0.0014], ["Ga", 0.0118, 0.7547, 0.9984], ["In", 0.2302, 0.5334, 0.0028], ["Ga", 0.5168, 0.258, 0.9989], ["In", 0.7145, 0.0304, 0.9823], ["Ga", 0.4998, 0.7636, 0.0139], ["In", 0.7033, 0.5105, 0.9812], ["O", 0.2825, 0.7007, 0.497], ["O", 0.1661, 0.5483, 0.8901], ["O", 0.2506, 0.4212, 0.8226], ["P", 0.9034, 0.3505, 0.9515], ["O", 0.9525, 0.3908, 0.8599], ["O", 0.4682, 0.793, 0.8063], ["O", 0.6528, 0.9106, 0.8412], ["O", 0.09, 0.652, 0.5455], ["Al", 0.4632, 0.4731, 0.5397], ["O", 0.85, 0.1843, 0.6385], ["O", 0.413, 0.2933, 0.6667], ["O", 0.229, 0.8861, 0.7181], ["O", 0.5394, 0.6948, 0.5372], ["O", 0.6644, 0.5703, 0.7693], ["P", 0.5735, 0.8405, 0.713], ["O", 0.515, 0.7388, 0.4593], ["Al", 0.6659, 0.1944, 0.9071], ["P", 0.5724, 0.6693, 0.493], ["O", 0.8412, 0.3034, 0.8014], ["Al", 0.7722, 0.8197, 0.8578], ["O", 0.8889, 0.8885, 0.8851], ["O", 0.5323, 0.0955, 0.8058], ["P", 0.8274, 0.3556, 0.8443], ["Al", 0.1449, 0.2559, 0.5816], ["P", 0.9742, 0.1349, 0.647], ["O", 0.0202, 0.3779, 0.7352], ["O", 0.3396, 0.5306, 0.9517], ["O", 0.4444, 0.9333, 0.5439], ["P", 0.0676, 0.6716, 0.591], ["O", 0.9093, 0.3494, 0.5432], ["O", 0.6474, 0.38, 0.6439], ["O", 0.1709, 0.6295, 0.6168], ["O", 0.7113, 0.5835, 0.6176], ["O", 0.6731, 0.7904, 0.9034], ["P", 0.0031, 0.8945, 0.91], ["P", 0.6373, 0.5813, 0.724], ["O", 0.9048, 0.5358, 0.7694], ["Al", 0.1317, 0.2824, 0.7081], ["O", 0.7094, 0.4006, 0.5721], ["O", 0.6577, 0.1361, 0.5689], ["Al", 0.0683, 0.4223, 0.8928], ["O", 0.5985, 0.6964, 0.9722], ["Al", 0.3018, 0.5121, 0.8645], ["O", 0.6831, 0.039, 0.915], ["O", 0.2831, 0.9763, 0.942], ["O", 0.8927, 0.9253, 0.459], ["O", 0.3829, 0.9398, 0.4576], ["O", 0.7266, 0.3054, 0.5001], ["O", 0.7606, 0.8502, 0.9712], ["O", 0.9658, 0.1444, 0.7629], ["O", 0.8091, 0.7125, 0.825], ["Al", 0.2034, 0.5861, 0.5158], ["O", 0.3959, 0.7195, 0.6037], ["O", 0.9875, 0.8723, 0.9567], ["O", 0.9054, 0.3703, 0.4645], ["P", 0.4276, 0.4349, 0.9375], ["O", 0.8447, 0.7539, 0.6477], ["O", 0.5396, 0.2077, 0.8753], ["O", 0.3493, 0.1828, 0.839], ["O", 0.3945, 0.3511, 0.4563], ["P", 0.6484, 0.468, 0.6076], ["O", 0.6047, 0.8625, 0.5946], ["O", 0.8768, 0.4264, 0.6383], ["O", 0.5552, 0.4699, 0.9406], ["P", 0.3613, 0.7139, 0.8093], ["Al", 0.8524, 0.5897, 0.6534], ["O", 0.4559, 0.0041, 0.8669], ["O", 0.3403, 0.4734, 0.642], ["O", 0.3691, 0.9749, 0.7617], ["Al", 0.3175, 0.593, 0.6033], ["Al", 0.254, 0.4977, 0.7713], ["O", 0.9767, 0.0012, 0.6547], ["O", 0.3649, 0.8325, 0.9908], ["O", 0.5396, 0.4957, 0.7119], ["Al", 0.787, 0.3151, 0.6613], ["O", 0.3547, 0.6169, 0.776], ["Al", 0.2274, 0.9069, 0.7726], ["P", 0.3451, 0.9586, 0.7133], ["O", 0.1182, 0.0029, 0.7876], ["O", 0.5235, 0.4925, 0.5902], ["O", 0.7062, 0.6668, 0.4863], ["P", 0.3113, 0.3344, 0.6394], ["Al", 0.931, 0.8772, 0.627], ["Al", 0.649, 0.2725, 0.5492], ["O", 0.5084, 0.3213, 0.5302], ["O", 0.3472, 0.1474, 0.4931], ["O", 0.1187, 0.1609, 0.9761], ["O", 0.1512, 0.2829, 0.8924], ["O", 0.2084, 0.9719, 0.5222], ["O", 0.884, 0.1687, 0.495], ["Al", 0.6845, 0.9851, 0.5694], ["Al", 0.3561, 0.9946, 0.5082], ["P", 0.7079, 0.7477, 0.948], ["O", 0.4039, 0.3216, 0.963], ["Al", 0.5445, 0.9351, 0.801], ["O", 0.0082, 0.4344, 0.9421], ["O", 0.5701, 0.1445, 0.4605], ["Al", 0.888, 0.2766, 0.7512], ["P", 0.1113, 0.0605, 0.5149], ["P", 0.4704, 0.1266, 0.8464], ["P", 0.0913, 0.1324, 0.7783], ["Al", 0.7133, 0.827, 0.6305], ["O", 0.0566, 0.1597, 0.6106], ["Al", 0.1717, 0.6894, 0.9186], ["O", 0.1792, 0.1848, 0.7469], ["O", 0.1032, 0.0858, 0.4662], ["O", 0.0966, 0.3967, 0.5844], ["O", 0.6074, 0.9056, 0.7516], ["O", 0.9327, 0.2307, 0.9308], ["Al", 0.7879, 0.5801, 0.8028], ["P", 0.8654, 0.3018, 0.5028], ["Al", 0.5845, 0.9349, 0.892], ["O", 0.6546, 0.8706, 0.6784], ["P", 0.002, 0.5203, 0.7377], ["O", 0.7361, 0.9527, 0.5204], ["P", 0.3609, 0.8661, 0.9442], ["O", 0.7426, 0.579, 0.6966], ["O", 0.3613, 0.6463, 0.8504], ["O", 0.1077, 0.2034, 0.8181], ["O", 0.4431, 0.8606, 0.7001], ["O", 0.299, 0.2781, 0.5973], ["Al", 0.0746, 0.1651, 0.9233], ["O", 0.899, 0.3337, 0.9982], ["O", 0.1268, 0.6616, 0.9703], ["O", 0.3917, 0.4148, 0.8915], ["O", 0.1302, 0.4978, 0.4806], ["O", 0.3499, 0.0589, 0.6855], ["O", 0.767, 0.2654, 0.8723], ["O", 0.5235, 0.5332, 0.4896], ["O", 0.9559, 0.5938, 0.6015], ["O", 0.5705, 0.7043, 0.7193], ["O", 0.9755, 0.5717, 0.6958], ["O", 0.2984, 0.4096, 0.7312], ["O", 0.1191, 0.5621, 0.7565], ["Al", 0.4654, 0.2404, 0.4862], ["O", 0.1931, 0.3216, 0.6614], ["O", 0.6349, 0.202, 0.9636], ["O", 0.0855, 0.797, 0.8938], ["Al", 0.4761, 0.8063, 0.5709], ["O", 0.7584, 0.4708, 0.8404], ["O", 0.3085, 0.764, 0.9197], ["Al", 0.9532, 0.4332, 0.5904], ["O", 0.7866, 0.3989, 0.9377], ["O", 0.4888, 0.8883, 0.9326], ["Al", 0.4147, 0.424, 0.697], ["O", 0.3182, 0.5222, 0.5513], ["O", 0.0393, 0.8004, 0.6003], ["O", 0.7895, 0.6429, 0.9437], ["O", 0.0188, 0.1965, 0.6859], ["Al", 0.2258, 0.2701, 0.8427], ["O", 0.7886, 0.3009, 0.7136], ["O", 0.8028, 0.9349, 0.6043], ["O", 0.9988, 0.0035, 0.5309], ["O", 0.2483, 0.7896, 0.8062], ["O", 0.0542, 0.0206, 0.9043], ["Al", 0.8642, 0.0101, 0.5043], ["O", 0.1364, 0.1819, 0.5334]]}, "structure_after_r2scan": {"lattice_angstrom": [[11.355, 0.0, 0.0], [0.0, 11.355, 0.0], [0.0, 0.0, 32.415]], "sites_fractional": [["Ga", 0.0053, 0.9913, 0.4275], ["In", 0.2433, 0.2209, 0.4411], ["Ga", 0.0161, 0.4756, 0.4411], ["In", 0.3114, 0.7636, 0.4454], ["Ga", 0.4945, 0.0111, 0.4283], ["In", 0.719, 0.2199, 0.4353], ["Ga", 0.4717, 0.4689, 0.4331], ["In", 0.7733, 0.7771, 0.4443], ["P", 0.1144, 0.3521, 0.3946], ["P", 0.3783, 0.1295, 0.3864], ["P", 0.1306, 0.8576, 0.3966], ["P", 0.3824, 0.6177, 0.3929], ["P", 0.6175, 0.3741, 0.3929], ["P", 0.8818, 0.1261, 0.3922], ["P", 0.6206, 0.8723, 0.396], ["P", 0.8976, 0.6254, 0.4023], ["Ga", 0.9964, 0.2475, 0.3485], ["In", 0.2435, 0.9923, 0.3492], ["Ga", 0.004, 0.7471, 0.3526], ["In", 0.2424, 0.4921, 0.3513], ["Ga", 0.5002, 0.2533, 0.3481], ["In", 0.7477, 0.9964, 0.3492], ["Ga", 0.5014, 0.7465, 0.351], ["In", 0.759, 0.509, 0.3533], ["P", 0.1144, 0.125, 0.3065], ["P", 0.3856, 0.375, 0.3065], ["P", 0.1144, 0.625, 0.3065], ["P", 0.3856, 0.875, 0.3065], ["P", 0.6144, 0.125, 0.3065], ["P", 0.8856, 0.375, 0.3065], ["P", 0.6144, 0.625, 0.3065], ["P", 0.8856, 0.875, 0.3065], ["Ga", 0.0, 0.0, 0.2627], ["In", 0.25, 0.25, 0.2627], ["Ga", 0.0, 0.5, 0.2627], ["In", 0.25, 0.75, 0.2627], ["Ga", 0.5, 0.0, 0.2627], ["In", 0.75, 0.25, 0.2627], ["Ga", 0.5, 0.5, 0.2627], ["In", 0.75, 0.75, 0.2627], ["P", 0.1144, 0.375, 0.2189], ["P", 0.3856, 0.125, 0.2189], ["P", 0.1144, 0.875, 0.2189], ["P", 0.3856, 0.625, 0.2189], ["P", 0.6144, 0.375, 0.2189], ["P", 0.8856, 0.125, 0.2189], ["P", 0.6144, 0.875, 0.2189], ["P", 0.8856, 0.625, 0.2189], ["Ga", 0.0, 0.25, 0.1751], ["In", 0.25, 0.0, 0.1751], ["Ga", 0.0, 0.75, 0.1751], ["In", 0.25, 0.5, 0.1751], ["Ga", 0.5, 0.25, 0.1751], ["In", 0.75, 0.0, 0.1751], ["Ga", 0.5, 0.75, 0.1751], ["In", 0.75, 0.5, 0.1751], ["P", 0.1144, 0.125, 0.1314], ["P", 0.3856, 0.375, 0.1314], ["P", 0.1144, 0.625, 0.1314], ["P", 0.3856, 0.875, 0.1314], ["P", 0.6144, 0.125, 0.1314], ["P", 0.8856, 0.375, 0.1314], ["P", 0.6144, 0.625, 0.1314], ["P", 0.8856, 0.875, 0.1314], ["Ga", 0.9959, 0.9946, 0.0886], ["In", 0.2574, 0.2493, 0.0882], ["Ga", 0.9905, 0.5083, 0.0864], ["In", 0.2475, 0.7545, 0.0886], ["Ga", 0.4964, 0.0037, 0.0893], ["In", 0.7538, 0.2476, 0.0849], ["Ga", 0.5014, 0.4967, 0.0895], ["In", 0.7539, 0.7512, 0.0839], ["P", 0.1207, 0.382, 0.0481], ["P", 0.3897, 0.1252, 0.0419], ["P", 0.1126, 0.8796, 0.0443], ["P", 0.3831, 0.6188, 0.0488], ["P", 0.6169, 0.385, 0.0429], ["P", 0.8711, 0.097, 0.0425], ["P", 0.6155, 0.8973, 0.0449], ["P", 0.8746, 0.6189, 0.036], ["Ga", 0.0138, 0.2268, 0.0187], ["In", 0.2283, 0.0246, 0.0018], ["Ga", 0.003, 0.7527, 0.9993], ["In", 0.2222, 0.5317, 0.0034], ["Ga", 0.5112, 0.2525, 0.0012], ["In", 0.7075, 0.0208, 0.9834], ["Ga", 0.4939, 0.7591, 0.0138], ["In", 0.6961, 0.5051, 0.9822], ["O", 0.265, 0.7118, 0.5008], ["O", 0.1499, 0.5396, 0.8926], ["O", 0.2341, 0.4084, 0.8283], ["P", 0.8921, 0.3401, 0.9538], ["O", 0.9399, 0.3733, 0.8614], ["O", 0.4594, 0.7734, 0.8109], ["O", 0.6454, 0.9, 0.8412], ["O", 0.0657, 0.6191, 0.5414], ["Al", 0.4568, 0.4658, 0.5399], ["O", 0.8354, 0.1618, 0.6391], ["O", 0.4073, 0.3022, 0.6692], ["O", 0.2265, 0.904, 0.7238], ["O", 0.5343, 0.6789, 0.5389], ["O", 0.6674, 0.5701, 0.7735], ["P", 0.5627, 0.8197, 0.7174], ["O", 0.5079, 0.7337, 0.4623], ["Al", 0.6515, 0.1829, 0.9092], ["P", 0.5677, 0.6591, 0.494], ["O", 0.8196, 0.2919, 0.8033], ["Al", 0.766, 0.8133, 0.8585], ["O", 0.8776, 0.8867, 0.8868], ["O", 0.5287, 0.0949, 0.806], ["P", 0.8128, 0.3452, 0.8465], ["Al", 0.1347, 0.2378, 0.5857], ["P", 0.9587, 0.1086, 0.646], ["O", 0.9935, 0.3523, 0.7358], ["O", 0.3303, 0.5249, 0.9519], ["O", 0.4449, 0.9223, 0.5414], ["P", 0.044, 0.6526, 0.5861], ["O", 0.9033, 0.3299, 0.5459], ["O", 0.6353, 0.3578, 0.6455], ["O", 0.1515, 0.6285, 0.6121], ["O", 0.6976, 0.5629, 0.6216], ["O", 0.6657, 0.7815, 0.9035], ["P", 0.9932, 0.8901, 0.9107], ["P", 0.6351, 0.5672, 0.7286], ["O", 0.909, 0.5245, 0.7732], ["Al", 0.1032, 0.256, 0.7097], ["O", 0.7031, 0.384, 0.5747], ["O", 0.6456, 0.1219, 0.5666], ["Al", 0.0549, 0.4118, 0.8941], ["O", 0.5912, 0.6899, 0.9723], ["Al", 0.2878, 0.4992, 0.8696], ["O", 0.6708, 0.0285, 0.916], ["O", 0.2757, 0.9726, 0.9421], ["O", 0.8876, 0.9213, 0.459], ["O", 0.3748, 0.9345, 0.4563], ["O", 0.7225, 0.3021, 0.5009], ["O", 0.7545, 0.8416, 0.9712], ["O", 0.9486, 0.1274, 0.7674], ["O", 0.8154, 0.7048, 0.8282], ["Al", 0.1965, 0.5828, 0.5132], ["O", 0.378, 0.7095, 0.601], ["O", 0.9801, 0.8707, 0.9576], ["O", 0.9085, 0.365, 0.4679], ["P", 0.4182, 0.4265, 0.9398], ["O", 0.8297, 0.7368, 0.647], ["O", 0.5218, 0.1897, 0.8787], ["O", 0.3367, 0.1682, 0.8394], ["O", 0.3912, 0.343, 0.4556], ["P", 0.6364, 0.4483, 0.6098], ["O", 0.5886, 0.8492, 0.5961], ["O", 0.8644, 0.4065, 0.6418], ["O", 0.5458, 0.4609, 0.9424], ["P", 0.3503, 0.698, 0.813], ["Al", 0.8389, 0.5723, 0.6548], ["O", 0.4481, 0.985, 0.8611], ["O", 0.3093, 0.4646, 0.6336], ["O", 0.3706, 0.956, 0.7725], ["Al", 0.2971, 0.5847, 0.5999], ["Al", 0.2552, 0.4722, 0.7764], ["O", 0.9629, 0.9751, 0.6529], ["O", 0.3589, 0.8286, 0.9907], ["O", 0.55, 0.467, 0.7198], ["Al", 0.7737, 0.2928, 0.6628], ["O", 0.3422, 0.6014, 0.7798], ["Al", 0.2193, 0.8989, 0.7788], ["P", 0.3517, 0.9574, 0.723], ["O", 0.1058, 0.9904, 0.7934], ["O", 0.5143, 0.4749, 0.5912], ["O", 0.7012, 0.6572, 0.4869], ["P", 0.2941, 0.3372, 0.6458], ["Al", 0.9127, 0.8561, 0.6236], ["Al", 0.6419, 0.2612, 0.5489], ["O", 0.5032, 0.3144, 0.5298], ["O", 0.3441, 0.1395, 0.493], ["O", 0.1113, 0.156, 0.9774], ["O", 0.1391, 0.2731, 0.8948], ["O", 0.205, 0.9672, 0.5236], ["O", 0.8735, 0.1597, 0.4941], ["Al", 0.6686, 0.9697, 0.5686], ["Al", 0.3515, 0.9861, 0.5075], ["P", 0.7011, 0.7395, 0.9481], ["O", 0.3937, 0.3173, 0.9672], ["Al", 0.5249, 0.9245, 0.8044], ["O", 0.9961, 0.4234, 0.9433], ["O", 0.5676, 0.1375, 0.4607], ["Al", 0.865, 0.2553, 0.7541], ["P", 0.1078, 0.0555, 0.5159], ["P", 0.4602, 0.116, 0.8458], ["P", 0.0754, 0.1182, 0.7824], ["Al", 0.6964, 0.8139, 0.6322], ["O", 0.0402, 0.1365, 0.61], ["Al", 0.1575, 0.6831, 0.9194], ["O", 0.1595, 0.167, 0.7491], ["O", 0.0999, 0.0816, 0.4674], ["O", 0.0842, 0.3766, 0.5916], ["O", 0.5987, 0.8832, 0.7561], ["O", 0.9199, 0.2189, 0.9336], ["Al", 0.7918, 0.5732, 0.806], ["P", 0.8608, 0.293, 0.504], ["Al", 0.5769, 0.9234, 0.8915], ["O", 0.6395, 0.8482, 0.6813], ["P", 0.9954, 0.4961, 0.7386], ["O", 0.733, 0.9359, 0.5212], ["P", 0.3502, 0.8602, 0.9441], ["O", 0.7378, 0.5694, 0.7001], ["O", 0.3469, 0.6316, 0.8544], ["O", 0.0941, 0.1934, 0.8209], ["O", 0.4309, 0.8468, 0.7074], ["O", 0.2747, 0.2498, 0.6106], ["Al", 0.063, 0.1572, 0.9253], ["O", 0.8907, 0.327, 0.0005], ["O", 0.1157, 0.6576, 0.9713], ["O", 0.3812, 0.4004, 0.8944], ["O", 0.1409, 0.4997, 0.4731], ["O", 0.3805, 0.0651, 0.701], ["O", 0.7488, 0.2581, 0.8745], ["O", 0.5183, 0.5244, 0.4894], ["O", 0.9384, 0.5727, 0.6013], ["O", 0.5547, 0.6819, 0.7217], ["O", 0.9663, 0.5515, 0.6977], ["O", 0.3337, 0.3687, 0.7507], ["O", 0.1222, 0.5186, 0.7532], ["Al", 0.4615, 0.233, 0.4857], ["O", 0.1911, 0.332, 0.6768], ["O", 0.625, 0.1918, 0.9651], ["O", 0.0717, 0.7901, 0.8943], ["Al", 0.4638, 0.7941, 0.5698], ["O", 0.7516, 0.4643, 0.8427], ["O", 0.2933, 0.7588, 0.9207], ["Al", 0.9403, 0.4121, 0.5936], ["O", 0.7752, 0.3881, 0.9401], ["O", 0.4768, 0.8794, 0.9305], ["Al", 0.44, 0.366, 0.7154], ["O", 0.3091, 0.5148, 0.5478], ["O", 0.007, 0.7813, 0.5907], ["O", 0.7816, 0.6341, 0.9436], ["O", 0.0062, 0.1652, 0.6853], ["Al", 0.2142, 0.2572, 0.8457], ["O", 0.7682, 0.271, 0.715], ["O", 0.7842, 0.9218, 0.6053], ["O", 0.9939, 0.9993, 0.5312], ["O", 0.2378, 0.7752, 0.8091], ["O", 0.0462, 0.015, 0.9046], ["Al", 0.8583, 0.0015, 0.5052], ["O", 0.1331, 0.1756, 0.5355]]}, "definitions": "The barrier for holes is the channel's valence edge less the insulator's, and that for electrons is the insulator's conduction edge less the channel's. By our own rule, the glass's valence edge passes over one filled level for every 20 anions, which in oxides usually puts it 0.2 to 0.7 eV under the highest, and with nitrogen can put it further. Its conduction edge passes over up to as many empty levels that are spread over fewer than ten atoms.", "run_times": ["r²SCAN and HSE06 on the channel's crystal in our DFT code (8 atoms): 85 s on 16 vCPUs (Intel Xeon).", "melt, quench and vibrations of the glass with PET-MAD, 6 runs (116 atoms): 2,844 to 3,034 s each on 4 vCPUs (AMD EPYC).", "r²SCAN relaxation of the glass in our DFT code, with no result: 338 s on 16 vCPUs (AMD EPYC).", "r²SCAN relaxation of the glass in our DFT code, 5 runs (116 atoms): 113 to 223 s each on 16 vCPUs (AMD EPYC).", "levels of the glass in our DFT code, once with HSE06 and twice with dielectric-dependent PBE0, 5 runs (116 atoms): 289 to 526 s each on 16 vCPUs (AMD EPYC, Intel Xeon).", "melt and quench of the insulator on the channel with PET-MAD, 10 runs (245 atoms): 583 to 2,730 s each on 16 vCPUs (AMD EPYC, Intel Xeon).", "r²SCAN relaxation of the stack in our DFT code, 10 runs (245 atoms): 222 to 728 s each on 16 vCPUs (AMD EPYC, Intel Xeon)."]}